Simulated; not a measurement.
{"formula": "Tl5Hg2I4Br5", "space_group": "I4/mcm", "property": "Bader charges", "method": {"name": "r²SCAN+rVV10, with Bader's analysis of the density", "program": "our DFT code", "known_error": "In our tests on over 100 crystals, our DFT code's and VASP's mean charges of an element differed by 0.01 e in the median, and by about 0.3 e at most, in perchlorates, where our DFT code's match a calculation with all the electrons."}, "notes": ["Sites are numbered by element in the order of the structure's list, and are given only where an element's atoms differ by 0.05 e or more.", "A Bader charge is not an oxidation state: in a salt it's usually smaller, and in an alloy it also counts how the atoms share the space.", "Our own script averages the atoms' charges, and gives any maximum of the density on a bond between two like atoms of a non-metal or metalloid to those atoms.", "The values leave out spin–orbit coupling.", "The remaining notes are on the crystal's structure and ground state.", "Without spin–orbit coupling, the gap in r²SCAN+rVV10 of a halide of Tl or Pb is typically about 10% too narrow.", "With spin–orbit coupling a gap in r²SCAN+rVV10 is usually too narrow, so it needn't be nearer the real one than the gap without."], "caution": "The crystal's structure or ground state is in some doubt; see the notes after the results.", "structure": {"cell": {"a": 8.524, "c": 30.334}, "sites": [["Tl", "4a", 0, 0, 0.25], ["Tl", "8f", 0, 0, 0.1084], ["Tl", "8h", 0.148, 0.648, 0], ["Hg", "8g", 0, 0.5, 0.1408], ["I", "16l", 0.1927, 0.6927, 0.1891], ["Br", "4c", 0, 0, 0], ["Br", "16l", 0.1583, 0.6583, 0.425]], "relaxed_in": "r²SCAN+rVV10", "starting_structure": "a measured one from the Crystallography Open Database"}, "values": {"mean_charges_e": {"Tl": 0.67, "Hg": 0.54, "I": -0.37, "Br": -0.59}, "charges_of_unlike_sites_e": {"Tl1": 0.63, "Tl2": 0.68, "Tl3": 0.68, "Br1": -0.65, "Br2": -0.58}, "mean_basin_volumes_Å3": {"Tl": 30.4, "Hg": 25.2, "I": 45.7, "Br": 33.2}}, "ground_state": {"method": "r²SCAN+rVV10", "program": "our DFT code", "energy_above_hull_meV_per_atom": 0, "magnetic_order": "none"}, "notes_on_the_results": {"notes": ["The remaining notes are on the crystal's structure and ground state.", "The ground state's band edges weren't searched for again with spin–orbit coupling, so its gap with that may be too wide."]}, "run_times": {"this_property": ["Our DFT code, r²SCAN+rVV10 single point with Bader charges (32 atoms, 36 k-points): 25 s on 16 vCPUs (AMD EPYC)."]}}